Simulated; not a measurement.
{"formula": "In2V2O7", "space_group": "Fd-3m", "property": "band gap", "method": {"name": "HSE06, without phonons or spin–orbit coupling", "program": "dft", "known_error": "In our tests on seven magnetic oxides of Ti or V, HSE06's gap was 0.9 to 2.2 eV wider than the measured one."}, "notes": ["The least direct gap is taken within one spin.", "HSE06's band edges were sought on its k-mesh, at points where the ground state's bands lie at or near their edges, and where its own levels pointed to a narrower gap. So a place that symmetry doesn't fix is usually taken from those bands, and is only rough.", "HSE06 can hold up moments and open a false gap in a compound that is really a metal, as many with one d electron or a mixed valence are.", "HSE06 with spin–orbit coupling isn't set up here for magnets.", "Spin–orbit coupling, which is left out, may change this gap.", "Coordinates of k are in the reciprocal axes of the conventional cell.", "The remaining notes are on the crystal's structure and ground state.", "r²SCAN+U can choose the wrong magnetic order, or give one to a crystal that really has none.", "A U can give moments to a compound with one d electron that really has none, as it does the metal SrVO₃, and VO₂, whose ions really pair."], "structure": {"origin_choice": 2, "cell": {"a": 9.844}, "sites": [["In", "16c", 0, 0, 0], ["V", "16d", 0.5, 0.5, 0.5], ["O", "8a", 0.125, 0.125, 0.125], ["O", "48f", 0.4177, 0.125, 0.125]], "relaxed_in": "r²SCAN+U (U = 1 eV on V)", "starting_structure": "a calculated one from the Alexandria database"}, "values": {"band_gap_eV": 1.98, "gap_type": "between opposite spins", "valence_top_at": "X", "conduction_bottom_at": "Γ", "least_direct_gap_eV": 2.62, "least_direct_gap_at": "near k = (0.17, 0, 0)", "band_gap_with_spin_orbit_eV": null, "sizes_of_the_largest_moments_within_atomic_spheres_μB": {"V": 0.81}}, "ground_state": {"method": "r²SCAN+U", "program": "dft", "energy_above_hull_meV_per_atom": 69, "band_gap_eV": 0.62, "magnetic_order": "ferromagnetic"}, "notes_on_the_results": {"notes": ["The valence top is in the majority spin, and the conduction bottom in the other."]}, "run_times": {"this_property": ["HSE06 single point with band energies (22 atoms, 3×3×3 k-mesh, bands at 5 k-points, spin-polarised): 76 s on 16 vCPUs (AMD EPYC)."]}}